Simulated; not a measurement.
{"formula": "Ti2CoPt", "space_group": "P2/m", "property": "Bader charges", "method": {"name": "r²SCAN, with Bader's analysis of the density", "program": "our DFT code", "known_error": "In our tests on over 100 crystals, our DFT code's and VASP's mean charges of an element differed by 0.01 e in the median, and by about 0.3 e at most, in perchlorates, where our DFT code's match a calculation with all the electrons."}, "notes": ["Sites are numbered by element in the order of the structure's list, and are given only where an element's atoms differ by 0.05 e or more.", "A Bader charge is not an oxidation state: in a salt it's usually smaller, and in an alloy it also counts how the atoms share the space.", "Our own script averages the atoms' charges, and gives any maximum of the density on a bond between two like atoms of a non-metal or metalloid to those atoms.", "Electrons between the atoms, as in an electride, count as an atom's unless the density has a maximum there.", "The values leave out spin–orbit coupling.", "The remaining notes are on the crystal's structure and ground state.", "r²SCAN puts the magnetic metals Cr, Fe and Co too low in energy beside many of their compounds, so one that has been made can seem unstable, most of all where that element is among its competing phases.", "r²SCAN can give a metal moments that are too large, or that the real one lacks, and can choose the wrong order."], "caution": "The crystal's structure or ground state is in some doubt; see the notes after the results.", "structure": {"cell": {"a": 4.52, "b": 2.901, "c": 8.858, "beta": 95.97}, "sites": [["Ti", "2m", 0.2282, 0, 0.3822], ["Ti", "2m", 0.2351, 0, 0.8461], ["Co", "2n", 0.2934, 0.5, 0.6121], ["Pt", "2n", 0.2699, 0.5, 0.1104]], "relaxed_in": "r²SCAN", "starting_structure": "a calculated one from the Alexandria database"}, "values": {"mean_charges_e": {"Ti": 1.38, "Co": -1.23, "Pt": -1.52}, "charges_of_unlike_sites_e": {"Ti1": 1.32, "Ti2": 1.43}, "mean_basin_volumes_Å3": {"Ti": 9.8, "Co": 16.7, "Pt": 21.4}}, "ground_state": {"method": "r²SCAN", "program": "our DFT code", "energy_above_hull_meV_per_atom": 69, "magnetic_order": "ferrimagnetic", "kind_of_order_is_decided_in_this_method": false}, "notes_on_the_results": {"notes": ["The remaining notes are on the crystal's structure and ground state.", "The crystal's relaxation began in space group Pmma with 8 atoms in the primitive cell, and didn't keep that symmetry.", "The magnetic order is undecided, since an order that lay near or below parallel spins in rougher runs has no final run on this structure."]}, "run_times": {"this_property": ["Our DFT code, r²SCAN single point with Bader charges (16 atoms, 405 k-points, spin-polarised): 2.0 min on 16 vCPUs (AMD EPYC)."]}}